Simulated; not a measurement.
{"reaction": "Al(NEt2)3 + HF → AlF(NEt2)2 + HNEt2", "what": "Exchange of NEt2 in tris(diethylamido)aluminium with HF, in the gas", "ligands": {"NEt2": "diethylamido"}, "about": "Each species is calculated as one uncharged molecule in vacuum, in its lowest form found, whatever its form in a real solid, liquid or vapour. Molecules are chosen to fill series, and some have never been made.", "series": ["Exchange of NEt2 in M(NEt2)3 with HF, in the gas", "Exchange of X in AlX3 with HF, in the gas", "Exchange of NEt2 in Al(NEt2)3 with a co-reactant, in the gas"], "method": {"program": "The DFT code, in Gaussian basis sets, with all electrons and scalar relativity (X2C).", "structures": "Shapes, conformers and spins were searched with the learned potential OrbMol-v2. The lowest few of each spin were then relaxed in PBE0-D3(BJ), which also gave the harmonic vibrations. That used x2c-TZVPPall on C and H, and the energies' basis on other atoms.", "energies": "Single points on those structures, each with a search for lower electronic states, in x2c-TZVPPall (quadruple zeta from K on) with added diffuse functions, and with no counterpoise correction. Open shells are unrestricted, and so is a singlet where that lowers it. Each species has the spin that is lowest in ωB97M-V, which is the main method. ωB97M(2) is a double hybrid.", "CCSD(T)": "On restricted Hartree–Fock orbitals, in x2c-TZVPPall, plus MP2's change on going to x2c-QZVPPall with added diffuse functions. Hf to Hg instead have cc-pwCVTZ-PP and cc-pwCVQZ-PP, with core potentials. The valence is correlated, with any shells just under it, and the rest is frozen. It isn't extrapolated to a complete basis.", "thermal_terms": "An ideal gas at 1 bar, of rigid rotors with PBE0-D3(BJ)'s unscaled harmonic vibrations. The entropy of modes under about 100 cm⁻¹ is damped by Grimme's formula. Only one conformer counts, so entropies and free energies of floppy molecules are rough. All the methods share these terms, and the spin–orbit shift.", "charges_and_bond_orders": "Intrinsic charges and spin populations come from the DFT code's own form of intrinsic atomic orbitals, and bond orders are Wiberg–Mayer indices in similar orbitals.", "spin_orbit_coupling": "Only degenerate radicals' first-order lowering is counted, from their PBE0 orbitals, or for a free atom from the DFT code's built-in PBE atom."}, "check_against_measurements": "This reaction counts as unchecked, as the check had too few cases like it. On 30 measured exchange enthalpies (nearly all the mean, per ligand, of replacing all of a centre's halides, methyls or hydrides with HF or water), ωB97M-V is off by a mean of 5 kJ/mol (11%), and passes the marks that were set beforehand.", "check_of_the_search": "Of 139 random reactions that were searched again, with 2.5 times the effort and other random starts, 0 of 263 species and 2 of 32 saddles came out over 4 kJ/mol lower. The largest fall in a barrier was 41 kJ/mol (13%). The reaction enthalpies moved by a mean of 0.1 kJ/mol (0.04%). That leaves out 1 whose repeat hadn't ended.", "products_less_reactants": {"enthalpy_at_298_K_kJ_per_mol": {"ωB97M-V": -105.5, "PBE0-D3(BJ)": -103.0, "r²SCAN-D4": -111.1, "ωB97M(2)": -108.6, "CCSD(T)": -109.8}, "agreement": "The 5 values agree on its sign. They span 8 kJ/mol, or 8% of ωB97M-V's.", "its_parts_kJ_per_mol": {"ωB97M-V electronic energy": -111.1, "spin–orbit shift": 0.0, "PBE0-D3(BJ) zero-point energy": 9.6, "heating to 298 K": -4.0}, "PBE0-D3(BJ)_entropy_at_298_K_J_per_mol_K": 47, "ωB97M-V_Gibbs_energy_at_1_bar_kJ_per_mol": {"298 K": -120, "500 K": -130, "700 K": -140}, "D3(BJ)_dispersion's_part_of_PBE0's_value_kJ_per_mol": 26.3}, "barrier": {"path": "One step, in the reactant's spin, in which one molecule of the co-reactant binds to the centre, and passes a hydrogen to the leaving ligand's donor atom. No other mechanism was searched, and one may be faster. Any complex of the two reactants isn't calculated here. Where a Lewis acid meets a base such as NH3 or H2O, the barrier from their complex can be higher by 100 kJ/mol or more.", "no_result": "The search ended on a saddle point, at -23 kJ/mol from the separate reactants in ωB97M-V's enthalpy, but there the moving hydrogen is 2.7 Å from the N that it leaves or joins, with almost no bond to it. So that is the top of a whole molecule's turning or parting, and isn't taken as this step's barrier. The transfer itself may have no saddle, or one that was missed."}, "species": [{"species": "Al(NEt2)3", "name": "tris(diethylamido)aluminium", "formula": "C12H30AlN3", "spin": "singlet", "starts_relaxed": {"by the learned potential": 48, "by DFT, until clearly higher": 2}, "in_PBE0-D3(BJ)": {"bonds_to_the_centre": [{"ligand": "NEt2", "count": 3, "distances_Å": {"Al–N": 1.786}, "bond_order": 0.85, "relaxed_force_constant_N_per_m": 357, "ligand's_intrinsic_charge_e": -0.37}], "angles_degrees": {"N–Al–N": [115, 119, 126]}, "centre's_charge_e": {"intrinsic": 1.12, "Bader": 2.43}, "dipole_moment_D": 0.24, "highest_filled_level_eV": -5.81, "orbital_gap_eV": 5.57, "zero_point_energy_kJ_per_mol": 1097.0, "entropy_at_298_K_J_per_mol_K": 647, "strongest_harmonic_infrared_bands_[cm⁻¹,km/mol]": [[1204, 264], [1244, 205], [2955, 242], [2965, 246], [3116, 192]], "atoms_Å": "Al 0.000 0.000 0.000; C -2.663 -0.309 -1.726; C -2.823 0.516 -0.466; N -1.564 0.846 0.161; C -1.652 1.972 1.069; C -2.452 1.701 2.336; H -2.055 0.224 -2.462; H -3.637 -0.514 -2.175; H -2.181 -1.266 -1.523; H -3.343 1.452 -0.719; H -3.498 -0.017 0.223; H -0.639 2.272 1.354; H -2.094 2.835 0.547; H -2.464 2.583 2.979; H -2.014 0.872 2.897; H -3.488 1.442 2.109; C 0.936 2.763 -1.319; C 1.746 2.310 -0.121; N 1.510 0.928 0.235; C 2.610 0.325 0.959; C 2.815 0.877 2.363; H 1.154 3.805 -1.560; H 1.175 2.153 -2.195; H -0.136 2.679 -1.131; H 1.548 2.994 0.720; H 2.814 2.431 -0.353; H 2.434 -0.753 1.027; H 3.543 0.451 0.388; H 1.916 0.732 2.968; H 3.037 1.946 2.345; H 3.647 0.373 2.860; C 0.936 -2.660 -2.532; C 1.331 -2.175 -1.144; N 0.218 -1.744 -0.320; C -0.646 -2.828 0.086; C -1.510 -2.486 1.283; H 0.417 -1.870 -3.081; H 0.273 -3.525 -2.483; H 1.819 -2.951 -3.105; H 1.881 -2.978 -0.629; H 2.030 -1.340 -1.249; H -1.298 -3.166 -0.734; H -0.020 -3.696 0.339; H -2.127 -3.340 1.567; H -0.890 -2.214 2.142; H -2.177 -1.648 1.073"}}, {"species": "HF", "name": "hydrogen fluoride", "formula": "HF", "smiles": "F", "spin": "singlet"}, {"species": "AlF(NEt2)2", "name": "bis(diethylamido)fluoroaluminium", "formula": "C8H20AlFN2", "spin": "singlet", "starts_relaxed": {"by the learned potential": 52, "by DFT, until clearly higher": 2}, "in_PBE0-D3(BJ)": {"bonds_to_the_centre": [{"ligand": "F", "count": 1, "distances_Å": {"Al–F": 1.657}, "bond_order": 0.64, "relaxed_force_constant_N_per_m": 434, "ligand's_intrinsic_charge_e": -0.61}, {"ligand": "NEt2", "count": 2, "distances_Å": {"Al–N": 1.766}, "bond_order": 0.88, "relaxed_force_constant_N_per_m": 394, "ligand's_intrinsic_charge_e": -0.37}], "angles_degrees": {"F–Al–N": [117], "N–Al–N": [127]}, "centre's_charge_e": {"intrinsic": 1.35, "Bader": 2.47}, "dipole_moment_D": 2.04, "highest_filled_level_eV": -6.11, "orbital_gap_eV": 5.74, "zero_point_energy_kJ_per_mol": 739.0, "entropy_at_298_K_J_per_mol_K": 535, "strongest_harmonic_infrared_bands_[cm⁻¹,km/mol]": [[1060, 179], [1214, 125], [1405, 157], [3119, 157], [3126, 119]], "atoms_Å": "Al 0.000 0.000 0.000; F 0.825 0.553 -1.327; C -0.425 -3.220 -1.861; C 0.487 -2.642 -0.790; N -0.190 -1.750 0.139; C -0.991 -2.423 1.142; C -0.185 -2.963 2.313; H 0.126 -3.902 -2.513; H -0.843 -2.421 -2.477; H -1.256 -3.779 -1.426; H 0.970 -3.460 -0.239; H 1.297 -2.094 -1.279; H -1.552 -3.245 0.680; H -1.752 -1.734 1.519; H 0.319 -2.149 2.841; H 0.581 -3.665 1.979; H -0.829 -3.486 3.024; C 0.631 3.354 1.543; C -0.486 2.639 0.799; N -0.596 1.225 1.125; C -1.227 0.949 2.400; C -2.747 1.017 2.362; H 0.508 3.282 2.625; H 1.599 2.920 1.284; H 0.651 4.415 1.282; H -0.313 2.741 -0.276; H -1.440 3.143 0.998; H -0.854 1.648 3.158; H -0.922 -0.041 2.749; H -3.148 0.270 1.672; H -3.172 0.832 3.352; H -3.093 1.996 2.028"}}, {"species": "HNEt2", "name": "diethylamine", "formula": "C4H11N", "smiles": "CCNCC", "spin": "singlet"}], "run_times": ["search over shapes, conformers and spins, with the learned potential OrbMol-v2, 4 runs (2 to 46 atoms): 10 to 903 s each on 4 vCPUs (AMD EPYC).", "PBE0-D3(BJ) relaxations and vibrations, in the DFT code, 2 runs (32 to 46 atoms): 250 to 680 s each on 16 vCPUs (AMD EPYC).", "single points in four functionals, with PBE0's charges and bond orders, in the DFT code, 3 runs (32 to 48 atoms): 152 to 589 s each on 16 vCPUs (AMD EPYC, Intel Xeon).", "PBE0-D3(BJ) relaxations and vibrations, in the DFT code, 2 runs (2 to 16 atoms): 4 to 40 s each on 4 vCPUs (AMD EPYC).", "single points in four functionals, with PBE0's charges and bond orders, in the DFT code, 2 runs (2 to 16 atoms): 9 to 66 s each on 4 vCPUs (AMD EPYC).", "CCSD(T) in a triple-zeta basis, and MP2 in a quadruple-zeta one, in the DFT code, 3 runs (32 to 48 atoms): 53 to 221 s each on one H200.", "CCSD(T) in a triple-zeta basis, and MP2 in a quadruple-zeta one, in the DFT code (2 atoms): 3 s on 4 vCPUs (AMD EPYC).", "CCSD(T) in a triple-zeta basis, and MP2 in a quadruple-zeta one, in the DFT code (16 atoms): 30 s on 16 vCPUs (AMD EPYC).", "search for the saddle point, with the learned potential OrbMol-v2 (48 atoms): 3,825 s on 4 vCPUs (AMD EPYC).", "PBE0-D3(BJ) saddle search and vibrations, in the DFT code (48 atoms): 481 s on 16 vCPUs (AMD EPYC)."]}